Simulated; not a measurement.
{"formula": "K3NaMg2Cl8", "space_group": "P-3m1", "property": "orbital make-up of the electronic states", "method": {"name": "r²SCAN+rVV10, with Löwdin's projections of the states", "program": "our DFT code", "known_error": "In our tests on 61 crystals, our DFT code and VASP agreed within 0.05 eV on a centre and 1 point on a share nine times in ten, but another choice of orbitals often changes a share by 10 to 60% of itself, and typically moves a centre by 0.1 eV, or by 0.3 for an early metal's d and 0.7 for a metal's p."}, "notes": ["Our DFT code projects the states on free atoms' orbitals, made orthogonal by Löwdin's method, and our own script averages over energy, so counts and shares are approximate.", "A shell's centre is the mean energy of the middle 80% of its filled states, over all its element's atoms, and its marks are the means around their 10% and 90% points. Its count includes its share of the bonds, so a formally empty shell has one too.", "Energies are from the valence-band top, and states are counted down to −17 eV. A shell may have gaps between its marks, so its centre is a mean and needn't be a level. Weight in a distant band can pull a mark far out, and the centre too.", "The shares of the highest filled and the lowest empty state are means over any states that are degenerate with them. Those within 0.3 eV can differ, since a flatter band nearby can outweigh that state.", "The remaining notes are on the crystal's structure and ground state.", "The gap of a halide in r²SCAN+rVV10 is typically 25 to 35% too narrow, by our tests."], "caution": "Some of these results are doubtful; see the notes after them.", "values": {"filled_shells": {"K 3p": {"electrons_per_atom": 6.0, "centre_eV": -11.46, "lower_mark_eV": -11.6, "upper_mark_eV": -11.4}, "Cl 3p": {"electrons_per_atom": 5.8, "centre_eV": -0.97, "lower_mark_eV": -2.1, "upper_mark_eV": -0.2}}, "shares_within_0.3_eV_of_the_valence_band_top_percent": {"Cl 3p": 99, "the rest": 1}, "shares_within_0.3_eV_of_the_conduction_band_bottom_percent": {"Cl 3p": 2, "the rest": 98}, "shares_of_the_highest_filled_state_percent": {"Cl 3p": 100}, "shares_of_the_lowest_empty_state_percent": {"Cl 3p": 1, "the rest": 99}}, "structure": {"cell": {"a": 7.165, "c": 8.874}, "sites": [["K", "1a", 0, 0, 0], ["K", "2d", "1/3", "2/3", 0.3965], ["Na", "1b", 0, 0, 0.5], ["Mg", "2d", "1/3", "2/3", 0.8094], ["Cl", "2d", "1/3", "2/3", 0.065], ["Cl", "6i", 0.1659, 0.8341, 0.6917]], "relaxed_in": "r²SCAN+rVV10", "starting_structure": "a calculated one from the Alexandria database"}, "ground_state": {"method": "r²SCAN+rVV10", "program": "our DFT code", "energy_above_hull_meV_per_atom": 86, "magnetic_order": "none"}, "notes_on_the_results": {"notes": ["The highest energy at which K 3p holds most of the states is −11.29 eV, and the next band begins 8.15 eV above that.", "The rest of the states lies in shells that aren't named, such as most elements' outer s, or in no orbital, as between the atoms. At the conduction-band bottom it is so large that the named shells are a poor description. Most metals' empty p shells aren't projected on, so their neighbours' counts and shares take in part of that weight."]}, "run_times": {"this_property": ["Our DFT code, r²SCAN+rVV10 single point with density of states (14 atoms, 48 k-points, 567-point k-mesh for the density of states): 30 s on 16 vCPUs (Intel Xeon)."]}}